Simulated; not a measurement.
{"reaction": "AlMe2(OMe) → AlMe2 + OMe", "what": "Loss of OMe from methoxodimethylaluminium as a radical, in the gas", "ligands": {"Me": "methyl", "OMe": "methoxo"}, "about": "Each species is calculated as one uncharged molecule in vacuum, in its lowest form found, whatever its form in a real solid, liquid or vapour. Molecules are chosen to fill series, and some have never been made.", "series": ["Loss of OMe from MMe2(OMe) as a radical, in the gas", "Loss of X from AlMe2X as a radical, in the gas", "Loss of OMe from Al(OMe)Z2 as a radical, in the gas", "Loss of OMe from Al(OMe)ₙMe₃₋ₙ as a radical, in the gas"], "method": {"program": "The DFT code, in Gaussian basis sets, with all electrons and scalar relativity (X2C).", "structures": "Shapes, conformers and spins were searched with the learned potential OrbMol-v2. The lowest few of each spin were then relaxed in PBE0-D3(BJ), which also gave the harmonic vibrations. That used x2c-TZVPPall on C and H, and the energies' basis on other atoms.", "energies": "Single points on those structures, each with a search for lower electronic states, in x2c-TZVPPall (quadruple zeta from K on) with added diffuse functions, and with no counterpoise correction. Open shells are unrestricted, and so is a singlet where that lowers it. Each species has the spin that is lowest in ωB97M-V, which is the main method. ωB97M(2) is a double hybrid.", "CCSD(T)": "On restricted Hartree–Fock orbitals, in x2c-TZVPPall, plus MP2's change on going to x2c-QZVPPall with added diffuse functions. Hf to Hg instead have cc-pwCVTZ-PP and cc-pwCVQZ-PP, with core potentials. The valence is correlated, with any shells just under it, and the rest is frozen. It isn't extrapolated to a complete basis.", "thermal_terms": "An ideal gas at 1 bar, of rigid rotors with PBE0-D3(BJ)'s unscaled harmonic vibrations. The entropy of modes under about 100 cm⁻¹ is damped by Grimme's formula. Only one conformer counts, so entropies and free energies of floppy molecules are rough. All the methods share these terms, and the spin–orbit shift.", "charges_and_bond_orders": "Intrinsic charges and spin populations come from the DFT code's own form of intrinsic atomic orbitals, and bond orders are Wiberg–Mayer indices in similar orbitals.", "spin_orbit_coupling": "Only degenerate radicals' first-order lowering is counted, from their PBE0 orbitals, or for a free atom from the DFT code's built-in PBE atom."}, "check_against_measurements": "This reaction counts as unchecked, as the check had too few cases like it. On 36 measured main-group bond enthalpies (nearly all to H, halogens or alkyls, and none of them to Ga or In), ωB97M-V is off by a mean of 10 kJ/mol (3.1%), and passes the marks that were set beforehand.", "check_of_the_search": "Of 139 random reactions that were searched again, with 2.5 times the effort and other random starts, 0 of 263 species and 2 of 32 saddles came out over 4 kJ/mol lower. The largest fall in a barrier was 41 kJ/mol (13%). The reaction enthalpies moved by a mean of 0.1 kJ/mol (0.04%). That leaves out 1 whose repeat hadn't ended.", "products_less_reactants": {"enthalpy_at_298_K_kJ_per_mol": {"ωB97M-V": 489.5, "PBE0-D3(BJ)": 456.7, "r²SCAN-D4": 457.1, "ωB97M(2)": 489.5, "CCSD(T)": 493.0}, "agreement": "The 5 values agree on its sign. They span 36 kJ/mol, or 7% of ωB97M-V's.", "its_parts_kJ_per_mol": {"ωB97M-V electronic energy": 506.4, "spin–orbit shift": -0.8, "PBE0-D3(BJ) zero-point energy": -18.3, "heating to 298 K": 2.2}, "PBE0-D3(BJ)_entropy_at_298_K_J_per_mol_K": 154, "ωB97M-V_Gibbs_energy_at_1_bar_kJ_per_mol": {"298 K": 444, "500 K": 411, "700 K": 378}, "D3(BJ)_dispersion's_part_of_PBE0's_value_kJ_per_mol": 5.0}, "the_broken_bond_in_PBE0-D3(BJ)": {"ligand": "OMe", "distances_Å": {"Al–O": 1.696}, "bond_order": 0.81, "relaxed_force_constant_N_per_m": 389, "ligand's_intrinsic_charge_e": -0.49, "ligand's_Bader_charge_e": -0.85, "electronic_energy_to_part_the_unrelaxed_fragments_kJ_per_mol": 480, "their_relaxation_afterwards_kJ_per_mol": {"the rest": -3, "the ligand": -5}}, "ceilings_on_the_rate": {"method": "A rough ceiling, as no path was searched: the equilibrium constant, times the rate at which the two products would rejoin if every collision of hard spheres 5 Å across did so, and at most kT/h. A barrier to rejoining, a change of spin or the need to line up makes the real rate lower, perhaps by powers of ten. It's the forward rate alone, in the high-pressure limit, so a small molecule at a reactor's pressure can be far slower, and a surface far faster. The rates aren't checked against measurements, and an error of 10 kJ/mol changes one 8-fold at 300 °C. The methods share their entropies, whose error can be tenfold too, and isn't in the spread.", "200 °C": {"log10_of_the_rate_per_s": {"ωB97M-V": -35.9, "PBE0-D3(BJ)": -32.3, "r²SCAN-D4": -32.3, "ωB97M(2)": -35.9, "CCSD(T)": -36.3}, "spread_across_methods_in_powers_of_ten": 4.0, "in_ωB97M-V": {"set_by": "the products' parting", "ΔH_kJ_per_mol": 489, "log10_of_the_prefactor_of_exp(−ΔH/RT)_per_s": 18.1}}, "300 °C": {"log10_of_the_rate_per_s": {"ωB97M-V": -26.5, "PBE0-D3(BJ)": -23.5, "r²SCAN-D4": -23.5, "ωB97M(2)": -26.5, "CCSD(T)": -26.8}, "spread_across_methods_in_powers_of_ten": 3.3, "in_ωB97M-V": {"set_by": "the products' parting", "ΔH_kJ_per_mol": 488, "log10_of_the_prefactor_of_exp(−ΔH/RT)_per_s": 18.0}}, "400 °C": {"log10_of_the_rate_per_s": {"ωB97M-V": -19.8, "PBE0-D3(BJ)": -17.3, "r²SCAN-D4": -17.3, "ωB97M(2)": -19.8, "CCSD(T)": -20.1}, "spread_across_methods_in_powers_of_ten": 2.8, "in_ωB97M-V": {"set_by": "the products' parting", "ΔH_kJ_per_mol": 487, "log10_of_the_prefactor_of_exp(−ΔH/RT)_per_s": 18.0}}}, "species": [{"species": "AlMe2(OMe)", "name": "methoxodimethylaluminium", "formula": "C3H9AlO", "spin": "singlet", "starts_relaxed": {"by the learned potential": 24, "by DFT, until clearly higher": 1}, "in_PBE0-D3(BJ)": {"bonds_to_the_centre": [{"ligand": "Me", "count": 2, "distances_Å": {"Al–C": 1.944}, "bond_order": 0.83, "relaxed_force_constant_N_per_m": 237, "ligand's_intrinsic_charge_e": -0.38}, {"ligand": "OMe", "count": 1, "distances_Å": {"Al–O": 1.696}, "bond_order": 0.81, "relaxed_force_constant_N_per_m": 389, "ligand's_intrinsic_charge_e": -0.49}], "angles_degrees": {"C–Al–C": [125], "C–Al–O": [116, 119]}, "centre's_charge_e": {"intrinsic": 1.27, "Bader": 2.36}, "dipole_moment_D": 0.92, "highest_filled_level_eV": -7.52, "orbital_gap_eV": 7.09, "zero_point_energy_kJ_per_mol": 296.3, "entropy_at_298_K_J_per_mol_K": 391, "strongest_harmonic_infrared_bands_[cm⁻¹,km/mol]": [[722, 129], [786, 166], [1173, 117], [1227, 180], [2994, 89]], "atoms_Å": "Al 0.000 0.000 0.000; C -1.422 0.202 -1.310; H -2.176 -0.582 -1.221; H -1.022 0.168 -2.329; H -1.923 1.169 -1.208; C 1.491 1.240 0.220; H 2.348 0.927 -0.385; H 1.839 1.296 1.255; H 1.230 2.252 -0.102; C 0.733 -1.866 2.010; O -0.082 -1.376 0.989; H 1.596 -1.219 2.213; H 0.161 -1.962 2.939; H 1.113 -2.859 1.750"}}, {"species": "AlMe2", "name": "dimethylaluminium", "formula": "C2H6Al", "spin": "doublet", "⟨S²⟩_in_ωB97M-V": 0.751, "starts_relaxed": {"by the learned potential": 16, "by DFT, until clearly higher": 1}, "in_PBE0-D3(BJ)": {"bonds_to_the_centre": [{"ligand": "Me", "count": 2, "distances_Å": {"Al–C": 1.969}, "bond_order": 0.87, "relaxed_force_constant_N_per_m": 207, "ligand's_intrinsic_charge_e": -0.38}], "angles_degrees": {"C–Al–C": [118]}, "centre's_charge_e": {"intrinsic": 0.76, "Bader": 1.49}, "centre's_intrinsic_spin_population": 0.82, "dipole_moment_D": 0.43, "highest_filled_level_eV": -4.98, "orbital_gap_eV": 3.22, "zero_point_energy_kJ_per_mol": 182.5, "entropy_at_298_K_J_per_mol_K": 312, "strongest_harmonic_infrared_bands_[cm⁻¹,km/mol]": [[672, 60], [738, 74], [1185, 15], [3021, 20], [3096, 20]], "atoms_Å": "Al 0.000 0.000 0.000; C 1.318 0.238 1.444; H 0.907 0.658 2.362; H 1.767 -0.732 1.685; H 2.128 0.891 1.100; C 0.656 -0.666 -1.733; H 1.182 -1.616 -1.586; H -0.125 -0.820 -2.479; H 1.383 0.043 -2.143"}}, {"species": "OMe", "name": "methoxyl radical", "formula": "CH3O", "smiles": "C[O]", "spin": "doublet", "⟨S²⟩_in_ωB97M-V": 0.754}], "run_times": ["search over shapes, conformers and spins, with the learned potential OrbMol-v2, 3 runs (5 to 14 atoms): 16 to 75 s each on 4 vCPUs (AMD EPYC).", "PBE0-D3(BJ) relaxations and vibrations, in the DFT code, 3 runs (5 to 14 atoms): 26 to 105 s each on 4 vCPUs (AMD EPYC).", "single points in four functionals, with PBE0's charges and bond orders, in the DFT code, 3 runs (5 to 14 atoms): 17 to 65 s each on 4 vCPUs (AMD EPYC).", "CCSD(T) in a triple-zeta basis, and MP2 in a quadruple-zeta one, in the DFT code (14 atoms): 40 s on 16 vCPUs (AMD EPYC).", "CCSD(T) in a triple-zeta basis, and MP2 in a quadruple-zeta one, in the DFT code (9 atoms): 18 s on 8 vCPUs (AMD EPYC).", "CCSD(T) in a triple-zeta basis, and MP2 in a quadruple-zeta one, in the DFT code (5 atoms): 16 s on 4 vCPUs (AMD EPYC).", "PBE0-D3(BJ) single points of the two unrelaxed fragments, in the DFT code (9 atoms): 6 s on 4 vCPUs (AMD EPYC)."]}